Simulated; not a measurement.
{"formula": "LaTmO3", "space_group": "Pnma", "property": "point defect", "of": {"defect": "Tm on La's site"}, "method": {"name": "HSE06 supercell at one k-point, with the atoms held where r²SCAN left them after a search in PBEsol, and corrected for its size, with the 4f electrons of Tm held in the core, as many as Tm³⁺ has", "program": "VASP 6.6.1, with our DFT code for the band gap and the permittivities, and pydefect 0.10.1 for the correction", "known_error": "This sort of defect wasn't checked systematically, but donors' levels deeper than 0.1 eV were 0.3 eV from measured ones on average, and anion vacancies' 0.5 eV; any level at which the 4f shell of Tm gains or loses an electron is missing, and so is any charge that needs one; it binds localised holes less deeply than our study in r²SCAN, by up to 2 eV in the widest gaps."}, "notes": ["Charges from +2 to −2 were calculated, in a supercell of 80 atoms whose images lie 11.7 Å apart. There, at one mean-value k-point, away from Γ, VASP relaxed 20 defect structures with PBEsol, and then, with r²SCAN, the best at each charge that the defect held. A relaxation stops, often at its first step in the second functional, once it is predicted to gain under 4 meV more in the first or 8 meV in the second, and that gain is counted. One that runs out of steps may have up to 50 meV left. The size correction (after Kumagai and Oba) uses a static permittivity of 27 to 38 by axis.", "An electron that might trap itself beside it wasn't sought.", "The remaining notes are on the crystal's structure and ground state.", "Tm is calculated as trivalent, with its 4f electrons held in the core, so their moment and levels are left out. Its PAW file is pslibrary's, regenerated with an added f projector that was set by agreement with VASP.", "Tm's empty 4f level may really lie below the conduction band, and narrow the gap.", "The gap in r²SCAN is usually too narrow, unless a real 4f level lies inside it."], "caution": "Some of these results are doubtful; see the notes after them.", "structure": {"cell": {"a": 6.017, "b": 8.394, "c": 5.828}, "sites": [["La", "4c", 0.0487, 0.25, 0.4854], ["Tm", "4a", 0, 0, 0], ["O", "4c", 0.4485, 0.25, 0.6212], ["O", "8d", 0.196, 0.5645, 0.6944]], "relaxed_in": "r²SCAN", "starting_structure": "a calculated one from the Materials Project"}, "values": {"stable_charges": null, "transition_levels": null}, "ground_state": {"method": "r²SCAN", "program": "our DFT code", "energy_above_hull_meV_per_atom": 0, "magnetic_order_without_4f_moments": "none"}, "notes_on_the_results": {"notes": ["VASP then ran HSE06 on five of the defect's structures and on the perfect cell, with the atoms held. Those are the states that were stable in r²SCAN or might become so, and the hybrid hasn't tested any other charge. The valence-band top is the perfect cell's highest level, moved by r²SCAN's step from its k-point to the true top, and the gap of 6.4 eV is HSE06's by our DFT code. The 4f electrons of Tm are held in the core, so any band edge, level or trapping that they would bring is left out.", "Its levels in HSE06 aren't settled, since the study in r²SCAN, with self-interaction taken out, traps a hole on it, and the hybrid binds it less than that study does, and by under 0.6 eV if at all, on a structure from that study.", "Counting from the valence-band top, the study from r²SCAN's energies, in the same gap, has (+2/+1) unsettled at 0.57 eV; (+1/0) at 0.79 eV; (0/−2) at 5.56 eV. That study's energy at a charge of +1 isn't plain r²SCAN's, whose self-interaction tends to spread a carrier. The trapped hole's energy is taken from its orbital, as calculated in the same structure without that carrier.", "These further numbers aren't settled. By HSE06's own states, at +2, +1, 0, −1 and −2, the metastable (+1/0) lies 0.47 eV above the valence-band top, (+2/0) lies 0.78 eV above the valence-band top and (0/−2) lies 0.83 eV below the conduction-band bottom.", "The remaining notes are on the crystal's structure and ground state.", "Learned potentials relaxed some other structures of this formula and put them higher, and DFT didn't calculate them, so one may still be lower."]}, "run_times": {"this_property": ["Our DFT code, r²SCAN single point (20 atoms, 36 k-points): 16 s on 4 vCPUs (Intel Xeon Platinum 8259CL).", "Our DFT code, HSE06 single point with band energies (20 atoms, 24 k-points, bands at 2 k-points): 2.2 min on 16 vCPUs (Intel Xeon).", "Our DFT code, r²SCAN single point with band energies (20 atoms, 64 k-points, bands at 4 k-points): 24 s on 4 vCPUs (Intel Xeon 6975P-C).", "Our DFT code, r²SCAN DFPT Γ-point phonons, permittivity and Born charges with their ground state (20 atoms, 36 k-points, 144-point k-mesh for the field's response in a reduced basis): 3.9 min on 16 vCPUs (AMD EPYC).", "pydefect, finite-size charge corrections, 38 runs: 2 to 5 s each on 4 vCPUs (AMD EPYC), summing to 1.7 min.", "Its runs, timed or not, include those on the perfect crystal, and the semilocal search for the defect's structures."]}}